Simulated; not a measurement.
{"formula": "K2NpO2Br4", "space_group": "C2/m", "property": "magnetic ground state among collinear orders", "method": {"name": "r²SCAN+U (U = 1 eV on Np)", "program": "dft", "known_error": "Our tests don't give its error for the magnetic order of a compound of Np or Pu, and it can choose the wrong order, or give one to a crystal that really has none."}, "notes": ["The moments are spins alone, and a site's is that within a sphere whose radius is about 0.4 of its atom's shortest bond.", "The values with spin–orbit coupling rest on a further run, with no atom moved and the spins started along c. All the others leave it out. A small change in an actinide's spin doesn't show that the coupling matters little.", "The moments on neptunium are the spins alone, without the orbital moment, which opposes the spin and is usually as large or larger. The real moments on neptunium, and their order, may be quite different, or they may vanish.", "With spin–orbit coupling a gap in r²SCAN+U is usually too narrow, so it needn't be nearer the real one than the gap without."], "caution": "Some of these results are doubtful; see the notes after them.", "values": {"magnetic_order": "antiferromagnetic", "kind_of_order_is_decided_in_this_method": false, "net_moment_μB_per_formula_unit": 0.0, "site_moments_μB": {"Np": [0.82, -0.82], "O": [0.04, -0.04]}, "with_spin_orbit": {"sizes_of_spin_moments_μB": {"Np": 0.75}}, "without_it_on_the_same_k_points": {"sizes_of_spin_moments_μB": {"Np": 0.82}}, "list_of_orders": [{"order": "the ground state's order (spins opposed in none of the Np–Np pairs at 5.70 Å and half at 7.10 Å)", "energy_meV_per_magnetic_atom": -0.5}, {"order": "spins opposed in all of the Np–Np pairs at 5.70 Å and half at 7.10 Å", "energy_meV_per_magnetic_atom": -0.5}, {"order": "spins opposed in none of the Np–Np pairs at 5.70 Å and all at 7.10 Å", "energy_meV_per_magnetic_atom": -0.1}, {"order": "spins opposed in all of the Np–Np pairs at 5.70 Å and all at 7.10 Å", "energy_meV_per_magnetic_atom": -0.1}, {"order": "parallel spins", "energy_meV_per_magnetic_atom": 0}]}, "structure": {"cell": {"a": 11.839, "b": 7.842, "c": 5.703, "beta": 89.37}, "sites": [["K", "4i", 0.3498, 0, 0.7451], ["Np", "2a", 0, 0, 0], ["O", "4i", 0.107, 0, 0.2074], ["Br", "8j", 0.1182, 0.2605, 0.7561]], "relaxed_in": "r²SCAN+U (U = 1 eV on Np)", "starting_structure": "a calculated one, made by putting other elements into a structure from the Materials Project or the Crystallography Open Database and relaxing it with the learned potential PET-OMat"}, "ground_state": {"method": "r²SCAN+U", "program": "dft", "energy_above_hull_meV_per_atom": 54}, "notes_on_the_results": {"notes": ["By their coarse meshes of k-points, the list's energies can be several meV off.", "The lowest orders that were compared lie within 1 meV per magnetic atom of each other, so in this method the crystal would order only below about 10 K, if at all, unless other pairs of spins couple more strongly.", "The magnetic order is undecided, since the lowest states are too close to rank with confidence. One of them has a net moment of 1.0 μB per formula unit, and the values are for another. Spins are parallel out to 5.70 Å, and opposed in half of the Np–Np pairs at 7.10 Å and in all at 7.84 Å. The spins form alternating (110) layers, 6.5 Å apart.", "This is the lowest state found from 11 collinear starts. The list's distances and energies, per Np, are from rougher runs with fewer k-points, on the structure relaxed from parallel spins. With the full k-points, and relaxed only where that promised a gain, this state lies 0.4 meV per Np below parallel spins. Relaxing this order promised next to no gain, so its structure is the one to which the parallel start relaxed. The gap depends on the order: in r²SCAN+U and on the same k-points, another state, with a net moment of 1.0 μB per formula unit, has a gap that is 0.09 eV narrower. The list leaves out further states, from 0.0 up.", "The electrons with a U may settle in several states, and this is the lowest that a search found in this cell."]}}